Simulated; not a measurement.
{"formula": "SrGdCoO4", "space_group": "I4mm", "property": "electric field gradients and quadrupole couplings", "method": {"name": "r²SCAN+U (U = 2.3 eV on Co)", "program": "dft", "known_error": "In our tests on 74 crystals, none a known magnet or with a U, 83 quadrupole couplings lay typically 10% from the measured ones, but small ones can be far off, and in four salts with nearly degenerate d orbitals Fe's Mössbauer splittings were mostly 1.6 to 3 times too large."}, "notes": ["The gradients are for atoms at rest. Vzz is the tensor's principal value of largest size. A coupling is the size of eQVzz/h, for the isotope's tabulated quadrupole moment Q (Stone, IAEA, INDC(NDS)-0833, 2021). A site's number counts its element's sites in the structure's order.", "Spin–orbit coupling is left out, which can move the gradients at and beside Gd. In our tests it moved some heavy elements' by next to nothing, and Bi's in Bi₂Se₃ by over half.", "The gradient at Gd is less sure than the known error says: in our tests on three metals, Gd's was 0.4 to 1.6 times the measured one.", "The gradients are those of the magnetic state, whose order, uneven filling of the orbitals or slight distortion can give a site a gradient or an asymmetry that the structure's symmetry forbids. Where it makes a site's atoms differ, the largest is given. An NQR line leaves out the hyperfine field of that order, which would split it.", "The remaining notes are on the crystal's structure and ground state.", "In our tests on oxides, the gap in r²SCAN with a U missed measured ones by 0.5 eV on average, and was about as often too wide as too narrow.", "r²SCAN+U can choose the wrong magnetic order, or give one to a crystal that really has none."], "caution": "The crystal's structure or ground state is in some doubt; see the notes after the results.", "structure": {"cell": {"a": 3.759, "c": 12.006}, "sites": [["Sr", "2a", 0, 0, 0], ["Gd", "2a", 0, 0, 0.2801], ["Co", "2a", 0, 0, 0.6398], ["O", "2a", 0, 0, 0.4714], ["O", "2a", 0, 0, 0.8016], ["O", "4b", 0, 0.5, 0.1528]], "relaxed_in": "r²SCAN+U (U = 2.3 eV on Co)", "starting_structure": "a calculated one from the Materials Project"}, "values": {"sites": {"Sr": {"Vzz_1e21_V_per_m2": -3.29, "asymmetry": 0.01, "isotope": "87Sr", "quadrupole_coupling_size_MHz": 24.3, "highest_NQR_line_MHz": 4.05}, "Gd": {"Vzz_1e21_V_per_m2": -13.8, "asymmetry": 0.01, "isotope": "155Gd", "quadrupole_coupling_size_MHz": 424, "highest_NQR_line_MHz": 212}, "Co": {"Vzz_1e21_V_per_m2": -0.95, "asymmetry": 0.19, "Vzz_axis": "at 52° to its shortest bond (to O)", "isotope": "59Co", "quadrupole_coupling_size_MHz": 9.66, "highest_NQR_line_MHz": 2.06}, "O1": {"Vzz_1e21_V_per_m2": 6.12, "asymmetry": 0.01, "isotope": "17O", "quadrupole_coupling_size_MHz": 3.79, "highest_NQR_line_MHz": 1.14}, "O2": {"Vzz_1e21_V_per_m2": 4.44, "asymmetry": 0.01, "isotope": "17O", "quadrupole_coupling_size_MHz": 2.75, "highest_NQR_line_MHz": 0.825}, "O3": {"Vzz_1e21_V_per_m2": 9.54, "asymmetry": 0.12, "isotope": "17O", "quadrupole_coupling_size_MHz": 5.9, "highest_NQR_line_MHz": 1.77}}}, "ground_state": {"method": "r²SCAN+U", "program": "dft", "energy_above_hull_meV_per_atom": 18, "magnetic_order": "antiferromagnetic"}, "notes_on_the_results": {"notes": ["By Löwdin's projections, Co's d orbitals hold 7.23 electrons, and dxy + dx²−y² − (dxz + dyz)/2 − dz² is −0.05, with z along the axis of Vzz. These counts move charge from anions to cations, so they compare only between sites with like neighbours, and to about 0.03 electron. A positive imbalance makes Vzz more positive, but uneven p orbitals, which aren't counted, often outweigh it.", "The remaining notes are on the crystal's structure and ground state.", "Learned potentials relaxed some other structures of this formula and put them higher, and DFT didn't calculate them, so one may still be lower."]}, "run_times": {"this_property": ["r²SCAN+U single point with electric field gradients (14 atoms, 270 k-points, spin-polarised): 74 s on 16 vCPUs (AMD EPYC).", "r²SCAN+U single point (14 atoms, 270 k-points, spin-polarised): 89 s on 16 vCPUs (AMD EPYC).", "Together these used 43 vCPU-minutes."]}}